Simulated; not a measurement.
{"subject": "A step of wet etching: the Si–Cl bond of Si(OSiH₃)(OH)₂–Cl, attacked in water by OH⁻, with 3 further water molecules", "context": "The cluster is a free molecule that stands for one site of SiO₂ with leftover Cl, with no lattice to hold it. The etchant is met in TMAH, KOH and ammonia baths. Clusters and etchants are crossed systematically, so this needn't be a workable etch, and one step's rate isn't a film's etch rate.", "cluster_smiles": "O[Si:1](O)(O[SiH3])[Cl:2]", "etchant_smiles": "[OH-:3]", "numbered_atoms": "1 is the centre, 2 leaves it, and 3 or an atom like it attacks. Protons on N, O, S and halogens are free to move, so the names are of the starting forms.", "total_charge": -1, "method": {"search": "A learned potential (OrbMol-v2), with a correction for the solvent that we fitted to DFT, searched at random for the complexes, intermediates and saddles, with protons passing directly or by way of the other molecules. It kept only paths on which the named etchant breaks the named bond, though a water may bind the centre too, and which leave the cluster's other bonds whole. So an attack by another of the molecules, on another bond or on a capping group may be faster. Most of that search ran on a quicker network that we taught to copy the potential, which then refined the lowest. All structures are closed shells, so no path by way of radicals, or of the solid's own electrons and holes, was searched.", "structures_and_vibrations": "B3LYP-D4 in PySCF, in a C-PCM continuum of water with SMD's radii (but at least 2 Å for metals), then converged the lowest candidates, followed each saddle downhill to both its ends by relaxations in short steps, and gave the vibrations, by differences of its forces. Its basis is def2-SVP on H to F, and def2-TZVP on heavier atoms without the main groups' f functions, with diffuse functions on N, chalcogens and halogens. Every structure, vibration and energy here is from DFT or beyond. ", "energies": "Final energies are single points by PySCF, in the def2-TZVPD basis with density fitting, in SMD's continuum of water at 25 °C, with SMD18's radii for Br and I and at least 2 Å for each metal. Elements past Kr have def2's scalar-relativistic core potentials, and there is no other relativity, no spin–orbit coupling and no counterpoise correction. The second continuum is C-PCM, with 1.2 times the van der Waals radii (1.32 Å for H, and at least 2.4 Å for metals) and no surface tensions. The values in a vacuum are on the same structures. There most ions with two or more negative charges don't bind their last electrons, which only the basis holds in. CCSD(T) is a composite estimate of its basis limit in a vacuum, with ωB97M-V's solvation energy added: Hartree–Fock in quadruple zeta, MP2's correlation extrapolated from triple and quadruple zeta (both by PySCF), and Psi4's DLPNO-CCSD(T) less its local MP2 in triple zeta, with its normal cut-offs, but for a tight one on pairs and looser ones on triples. The bases are jun-cc-pV(n+d)Z for H, B to F and Al to Cl, cc-pwCVnZ for the d block, and aug-cc-pwCVnZ less its highest diffuse shell for the heavier p block, with core potentials from Cu on. The d block's outer cores and the heavier p block's d shells are correlated, and other cores are frozen. On 14 small reactions of ours, the local approximation was 0.014 eV (0.6% of their mean size) from canonical CCSD(T) on average, and at most 0.04 eV (3%), and bound every complex a little too weakly.", "charges_and_bond_orders": "Charges, Wiberg's bond orders (both in intrinsic atomic orbitals) and frontier levels are ωB97M-V's in SMD. Atoms are numbered by their lines in that point's own structure, and angles are in degrees.", "free_energies": "A free energy adds to each method's energy the zero-point and thermal terms of a rigid rotor and harmonic oscillator, with Grimme's free-rotor entropy for soft modes, at 1 mol/L. Each state is the lowest arrangement that was found for it, with no symmetry number or entropy of conformers, so values are for one bond. Changes of conformer and of hydrogen bonds, the moves of protons away from an intermediate's centre or within the reactants' and products' complexes, and a metal's uptake of water are all taken to be fast.", "barriers_and_rates": "The barrier is the largest rise in free energy along the path, from the separate reactants, their complex, or any intermediate that is reached before that rise's top. B3LYP-D4, with estimated thermal terms, judges which minima off the path are so reached. But where such a minimum seemed deep enough to raise the barrier, and its way in lay within about 30 kJ/mol of that top, ωB97M-V at 25 °C settles it for all methods. Every method's barrier is along the path that is lowest by ωB97M-V, which needn't be its own lowest. Rates are Eyring's, with no tunnelling or recrossing. The continuum is that of pure water at 25 °C at every temperature, which is a rough stand-in for a hot or concentrated bath, and its own entropy is counted in the energy. Bringing molecules together costs a gas's entropy here, so a barrier from the separate reactants probably grows too fast with temperature, by roughly 15 kJ/mol in 100 K, and these rates give no reliable activation energy."}, "known_errors": "These calculations missed their check against measurements, in every method. On 31 measured rates of molecules in water, ωB97M-V's barriers are 13 kJ/mol (17%) off on average, which is over a hundredfold in rate. It orders 49 of 53 clearly different pairs of molecules' rates rightly, but its differences are about as far off as the measured ones are large. Against 19 etch rates of Si, Ge and their compounds, each taken as one site's barrier, it's 27 kJ/mol (30%) off, and orders only 16 of 21 clear pairs rightly, so it doesn't predict selectivities. Its 22 activation energies are 30 kJ/mol (51%) too low on average. No molecule tested an oxidation, fluoride's attack on Si, or any bond of Si or Ge but Si–O, and nothing tested HfO₂, ZrO₂, a low-k film or any III–V compound but AlN. Water's own path also runs in such a bath, so a barrier above water's doesn't mean that this etchant slows the step. In our own tests, three new searches in place of the one, with an earlier and less thorough way of following them up, moved 102 barriers by 4 kJ/mol (6%) on average, 13 of them by over 10, and by at most 26. Converging and vibrating the structures again in a triple-zeta basis on every atom moved 21 smaller cases' barriers by 1.2 kJ/mol (1.4%) on average, and by at most 4. The forces leave out the grid's response. Adding it, on a finer grid, moved 34 structures' free energies by 0.3 kJ/mol on average (0.4% of a typical barrier), and by at most 3.", "separate_reactants": {"about": "The zero of every level is the cluster alone at 1 mol/L, and the etchant together with its waters at 1 mol/L, each in the continuum.", "cluster": {"centre": "Si2", "centre's_charge": 1.81, "centre's_neighbours": [{"atoms": "Si2–Cl4", "group": "Cl, which leaves", "length_ang": 2.074, "bond_order": 0.83, "charge": -0.38, "hydrogen_bonds_accepted": 0}, {"atoms": "Si2–O1", "group": "OH", "length_ang": 1.623, "bond_order": 0.77, "charge": -0.91, "hydrogen_bonds_accepted": 0, "angle_from_the_leaving_atom": 110}, {"atoms": "Si2–O3", "group": "OH", "length_ang": 1.625, "bond_order": 0.77, "charge": -0.91, "hydrogen_bonds_accepted": 0, "angle_from_the_leaving_atom": 109}, {"atoms": "Si2–O5", "group": "O(Si)", "length_ang": 1.604, "bond_order": 0.75, "charge": -1.02, "hydrogen_bonds_accepted": 0, "angle_from_the_leaving_atom": 108}], "highest_filled_eV": -11.325, "lowest_empty_eV": 0.578}, "etchant_with_its_waters": {"molecules": "OH⁻ + 3 H₂O", "highest_filled_eV": -9.85}}, "mechanism": "direct: no adduct of the new group was found to lie on the path", "lowest_path_found": [{"point": "the reactants' complex", "molecules": "Si₂H₄O₃Cl⁻ + 4 H₂O", "free_energy_at_25_C_kJ_per_mol": {"ωB97M-V": -30.4, "PBE0-D3(BJ)": -31.1, "r²SCAN-D4": -35.2, "LC-ωPBE-D3(BJ)": -23.5, "CCSD(T)": -29.5, "ωB97M-V in C-PCM": -37.0}, "energy_without_thermal_terms_by_ωB97M-V_kJ_per_mol": -105.7, "centre": "Si2", "centre's_charge": 1.73, "centre's_neighbours": [{"atoms": "Si2–Cl6", "group": "Cl, which leaves", "length_ang": 2.131, "bond_order": 0.73, "charge": -0.45, "hydrogen_bonds_accepted": 0}, {"atoms": "Si2–O1", "group": "OH", "length_ang": 1.638, "bond_order": 0.75, "charge": -0.95, "hydrogen_bonds_accepted": 0, "angle_from_the_leaving_atom": 106}, {"atoms": "Si2–O3", "group": "O", "length_ang": 1.574, "bond_order": 1.0, "charge": -1.08, "hydrogen_bonds_accepted": 2, "angle_from_the_leaving_atom": 110}, {"atoms": "Si2–O4", "group": "O(Si)", "length_ang": 1.637, "bond_order": 0.69, "charge": -1.02, "hydrogen_bonds_accepted": 0, "angle_from_the_leaving_atom": 104}], "imaginary_modes_counted_as_real_per_cm": ["15i"]}, {"point": "saddle 1", "what": "Between the two ends of its descents, Si2–O10 forms and Si2–Cl6 breaks.", "unstable_mode_per_cm": "155i", "that_mode_mostly_changes": ["Si2–O10"], "free_energy_at_25_C_kJ_per_mol": {"ωB97M-V": 14.9, "PBE0-D3(BJ)": 22.0, "r²SCAN-D4": 14.3, "LC-ωPBE-D3(BJ)": 26.4, "CCSD(T)": 22.4, "ωB97M-V in C-PCM": 7.6}, "energy_without_thermal_terms_by_ωB97M-V_kJ_per_mol": -67.1, "centre": "Si2", "centre's_charge": 1.73, "centre's_neighbours": [{"atoms": "Si2–Cl6", "group": "Cl, which leaves", "length_ang": 2.302, "bond_order": 0.56, "charge": -0.56, "hydrogen_bonds_accepted": 0}, {"atoms": "Si2–O1", "group": "O", "length_ang": 1.583, "bond_order": 0.97, "charge": -1.08, "hydrogen_bonds_accepted": 2, "angle_from_the_leaving_atom": 99}, {"atoms": "Si2–O3", "group": "OH", "length_ang": 1.659, "bond_order": 0.72, "charge": -0.91, "hydrogen_bonds_accepted": 0, "angle_from_the_leaving_atom": 93}, {"atoms": "Si2–O4", "group": "O(Si)", "length_ang": 1.644, "bond_order": 0.68, "charge": -1.02, "hydrogen_bonds_accepted": 0, "angle_from_the_leaving_atom": 94}, {"atoms": "Si2–O10", "group": "OH₂", "length_ang": 2.189, "bond_order": 0.24, "charge": -0.74, "hydrogen_bonds_accepted": 0, "angle_from_the_leaving_atom": 171}]}, {"point": "the products' complex", "molecules": "Si₂H₆O₄ + Cl⁻ + 3 H₂O", "free_energy_at_25_C_kJ_per_mol": {"ωB97M-V": -118.6, "PBE0-D3(BJ)": -116.2, "r²SCAN-D4": -120.4, "LC-ωPBE-D3(BJ)": -107.1, "CCSD(T)": -118.1, "ωB97M-V in C-PCM": -133.2}, "energy_without_thermal_terms_by_ωB97M-V_kJ_per_mol": -196.9, "centre": "Si2", "centre's_charge": 1.93, "centre's_neighbours": [{"atoms": "Si2–Cl6", "group": "Cl, which leaves", "length_ang": 4.139, "bond_order": 0, "charge": -0.76, "hydrogen_bonds_accepted": 3}, {"atoms": "Si2–O1", "group": "OH", "length_ang": 1.636, "bond_order": 0.76, "charge": -0.95, "hydrogen_bonds_accepted": 0}, {"atoms": "Si2–O3", "group": "OH", "length_ang": 1.638, "bond_order": 0.75, "charge": -0.94, "hydrogen_bonds_accepted": 0}, {"atoms": "Si2–O4", "group": "O(Si)", "length_ang": 1.623, "bond_order": 0.72, "charge": -1.02, "hydrogen_bonds_accepted": 0}, {"atoms": "Si2–O8", "group": "OH", "length_ang": 1.634, "bond_order": 0.76, "charge": -0.94, "hydrogen_bonds_accepted": 0}]}], "barrier": {"at_25_C_kJ_per_mol": {"ωB97M-V": 45.3, "PBE0-D3(BJ)": 53.1, "r²SCAN-D4": 49.5, "LC-ωPBE-D3(BJ)": 49.9, "CCSD(T)": 51.9, "ωB97M-V in C-PCM": 44.6}, "range_over_the_methods_kJ_per_mol": 8.5, "that_range_as_percent_of_ωB97M-V's_barrier": 19, "by_ωB97M-V_it_runs": "from the reactants' complex to saddle 1", "its_parts_by_ωB97M-V_kJ_per_mol": {"energy_in_a_vacuum": 49.6, "the_continuum": -11.0, "zero_point_energy": 1.5, "thermal_enthalpy": -2.7, "minus_T_times_entropy": 7.9}, "the_same_rise_by_the_structures'_B3LYP-D4_kJ_per_mol": 59.2}, "rates": [{"celsius": 25, "barrier_by_ωB97M-V_kJ_per_mol": 45.3, "log10_of_the_rate_per_second_with_1_mol_per_L_of_etchant": {"ωB97M-V": 4.9, "PBE0-D3(BJ)": 3.5, "r²SCAN-D4": 4.1, "LC-ωPBE-D3(BJ)": 4.0, "CCSD(T)": 3.7, "ωB97M-V in C-PCM": 5.0}, "log10_of_the_dilute_rate_constant_from_the_separate_reactants_by_ωB97M-V_L_per_mol_s": "so high that the reactants' meeting would limit it"}, {"celsius": 80, "barrier_by_ωB97M-V_kJ_per_mol": 46.3, "log10_of_the_rate_per_second_with_1_mol_per_L_of_etchant": {"ωB97M-V": 6.0, "PBE0-D3(BJ)": 4.9, "r²SCAN-D4": 5.4, "LC-ωPBE-D3(BJ)": 5.3, "CCSD(T)": 5.0, "ωB97M-V in C-PCM": 6.1}}], "net_reaction": {"about": "That bond's reaction with the neutral reagent, between separate molecules in the continuum with no explicit water, each at 1 mol/L but for water, which is pure. Against eight measured equilibria, ωB97M-V's net reactions are 28 kJ/mol (109%) too favourable for the four in which HF replaces a borate's OH, and 6 (47%) off on average for the rest.", "smiles": "O + O[Si](O)(Cl)O[SiH3] >> Cl + O[Si](O)(O)O[SiH3]", "free_energy_at_25_C_kJ_per_mol": {"ωB97M-V": -11.6, "PBE0-D3(BJ)": -6.4, "r²SCAN-D4": -11.6, "LC-ωPBE-D3(BJ)": -9.4, "CCSD(T)": -11.8, "ωB97M-V in C-PCM": -17.3}, "energy_without_thermal_terms_by_ωB97M-V_kJ_per_mol": 2.6}, "starts_in_the_search": 9682, "series": ["Si–Cl, with OH or OSiH₃ on the centre, in which what changes is the number of OSiH₃ groups on the centre", "Si(OSiH₃)(OH)₂–Cl with each etchant"], "structures_ang": {"the separate cluster": ["O -0.398 1.892 -1.157", "Si 0.564 0.752 -0.519", "O 1.664 0.321 -1.635", "Cl 1.550 1.488 1.151", "O -0.366 -0.469 -0.054", "Si -1.171 -1.394 1.054", "H -0.012 2.698 -1.533", "H 2.376 -0.298 -1.409", "H -0.539 -1.226 2.383", "H -1.083 -2.805 0.616", "H -2.585 -0.959 1.102"], "the reactants' complex": ["O -1.762 -0.067 0.514", "Si -0.698 -0.789 -0.501", "O 0.415 0.143 -1.109", "O -1.615 -1.588 -1.598", "Si -2.186 -3.055 -2.074", "Cl 0.215 -2.355 0.620", "O 0.114 2.765 -0.806", "O 2.686 0.442 0.194", "O 1.658 0.919 2.671", "O -0.686 2.070 1.761", "H -1.406 0.704 1.036", "H 0.246 1.785 -0.977", "H -1.068 -3.932 -2.499", "H -2.924 -3.709 -0.965", "H -3.103 -2.831 -3.215", "H 0.998 3.156 -0.870", "H 3.174 -0.393 0.149", "H 1.838 0.282 -0.324", "H 2.252 1.535 3.126", "H 2.094 0.736 1.798", "H -0.387 2.478 0.914", "H 0.143 1.703 2.155"], "saddle 1": ["O -1.527 0.148 -0.303", "Si -0.369 1.206 -0.510", "O -0.498 2.768 0.035", "O 1.163 0.703 -0.830", "Si 2.037 -0.029 -2.011", "Cl -0.806 1.796 -2.692", "O -0.687 -2.337 -0.215", "O -2.374 0.162 2.187", "O 1.297 -1.629 1.504", "O 0.269 0.894 1.560", "H -0.363 -2.565 -1.099", "H -0.792 3.388 -0.648", "H 2.541 0.962 -2.991", "H 3.194 -0.687 -1.358", "H 1.231 -1.055 -2.718", "H -1.034 -1.391 -0.296", "H -2.165 0.139 1.201", "H -3.041 0.857 2.291", "H 1.174 -2.119 2.331", "H 0.612 -1.993 0.882", "H 0.696 -0.003 1.599", "H -0.557 0.786 2.079"], "the products' complex": ["O -0.813 1.610 0.683", "Si 0.276 0.452 1.071", "O -0.405 -1.037 1.048", "O 0.789 0.723 2.587", "Si 0.517 0.580 4.201", "Cl -2.426 -1.692 -1.215", "O 0.235 -2.141 -2.804", "O 1.609 0.535 0.130", "O 1.051 0.423 -2.518", "O -1.546 1.276 -1.905", "H -1.143 1.592 -0.255", "H -1.059 -1.255 0.338", "H -0.294 1.727 4.674", "H -0.203 -0.684 4.490", "H 1.827 0.580 4.892", "H -0.613 -2.082 -2.301", "H 1.480 0.510 -0.853", "H -1.932 0.378 -1.796", "H 1.680 0.696 -3.203", "H 0.839 -0.532 -2.696", "H -0.651 1.100 -2.273", "H 0.783 -2.758 -2.295"]}, "run_times": ["search by a learned potential (OrbMol-v2) plus a model of solvation, 4 runs (11 to 22 atoms): 74 to 1,094 s each on 16 vCPUs (AMD EPYC).", "convergence of saddles, with the descents to their ends, by B3LYP-D4 in C-PCM water, in PySCF (22 atoms): 688 s on 8 vCPUs (AMD EPYC).", "relaxation of the lowest candidates by B3LYP-D4 in C-PCM water, in PySCF, 2 runs (22 atoms): 366 to 368 s each on 8 vCPUs (Intel Xeon).", "vibrations by B3LYP-D4 in C-PCM water, in PySCF, 3 runs (22 atoms): 485 to 994 s each on 16 vCPUs (AMD EPYC, Intel Xeon).", "relaxation of the lowest candidates by B3LYP-D4 in C-PCM water, in PySCF, 5 runs (2 to 12 atoms): 16 to 278 s each on 4 vCPUs (AMD EPYC).", "vibrations by B3LYP-D4 in C-PCM water, in PySCF, 5 runs (2 to 12 atoms): 7 to 267 s each on 4 vCPUs (AMD EPYC).", "search by a learned potential (OrbMol-v2) plus a model of solvation, 2 runs (2 to 3 atoms): 9 to 10 s each on 4 vCPUs (AMD EPYC).", "def2-TZVPD single points in PySCF, in four functionals in SMD water, and in ωB97M-V also in C-PCM and a vacuum, 8 runs (2 to 22 atoms): 9 to 546 s each on 4 vCPUs (AMD EPYC)."]}